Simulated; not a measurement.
{"formula": "GdTa3O9", "space_group": "C2/m", "property": "surface energy and band edges", "of": {"face": "(1 0 0)", "terminations": ["3 O (out of 4 O), with O at 0.21 Å beneath it as cut", "O (out of 4 O), with 2 O at 1.45 Å beneath it as cut"]}, "method": {"name": "r²SCAN on a slab", "program": "dft"}, "notes": ["The cut shares one plane's atoms unevenly between the two sides, and a face that ends in a whole plane can have very different values.", "The cut breaks 10.2 Ta–O (1.99 to 2.22 Å) and 6.1 Gd–O (2.41 to 2.51 Å) bonds per nm², for the two new faces together.", "The slab's two sides differ, so its energy and stress are their means, and any pair of numbers is in the order of the terminations.", "The slab is bare and stoichiometric. A learned potential (PET-OMat, with Tb for Gd) chose its cut.", "The values leave out spin–orbit coupling.", "The remaining notes are on the crystal's structure and ground state.", "The gap in r²SCAN is typically 20 to 30% too narrow, by our tests.", "r²SCAN can choose the wrong magnetic order, or give one to a crystal that really has none."], "caution": "Some of these results are doubtful; see the notes after them.", "structure": {"cell": {"a": 12.458, "b": 7.551, "c": 6.496, "beta": 94.52}, "sites": [["Gd", "4i", 0.2324, 0, 0.5532], ["Ta", "4e", 0.25, 0.25, 0], ["Ta", "8j", 0.034, 0.2478, 0.2634], ["O", "4i", 0.0417, 0, 0.211], ["O", "4i", 0.2274, 0, 0.9182], ["O", "4i", 0.4265, 0, 0.689], ["O", "8j", 0.0901, 0.214, 0.5697], ["O", "8j", 0.0917, 0.2895, 0.953], ["O", "8j", 0.2086, 0.2129, 0.2823]], "relaxed_in": "r²SCAN", "starting_structure": "a calculated one from the Alexandria database", "slab": {"atoms": 78, "thickness_A": 18.6, "surface_cell": {"a": 6.5, "b": 7.55, "gamma": 90.0}}}, "values": {"mean_surface_energy_J_per_m2": null, "ionisation_energy_eV": null, "electron_affinity_eV": null}, "ground_state": {"method": "r²SCAN", "program": "dft", "energy_above_hull_meV_per_atom": 14, "magnetic_order": "antiferromagnetic"}, "notes_on_the_results": {"notes": ["As cut, the slab has an electric field inside, from a polar cut or from charge that passes between its sides, and it wasn't relaxed. Another termination of this face needn't have one. Such a field tilts a slab's levels, and makes its energy depend on its thickness. So its figures are unreliable, and none is given as a value.", "The remaining notes are on the crystal's structure and ground state.", "The crystal lies 14 meV per atom above another structure of this formula, one from the Materials Project in space group P2_1/m."], "on_the_method": {"known_error": "None applies, since it gives no value."}}, "run_times": {"this_property": ["The learned potential PET-OMat, first guess at the structure, which DFT may not use (26 atoms): 13 s on 4 vCPUs (AMD EPYC).", "The learned potential PET-OMat, screening and relaxations of candidate slabs, 4 runs: from 2.2 min (at most 96 atoms, 1 face) to 6.2 min (at most 200 atoms, 7 faces) on 16 vCPUs, summing to 15 min.", "r²SCAN relaxation in a fixed cell, 6 runs (spin-polarised, cell with vacuum): from 55 s (52 atoms, 9 k-points, 7 steps) to 5.5 min (130 atoms, 6 k-points, 8 steps) on 16 vCPUs (AMD EPYC), summing to 13 min.", "r²SCAN single point, 15 runs (spin-polarised): from 13 s (26 atoms, 36 k-points) to 8.0 min (78 atoms, 72 k-points, cell with vacuum) on 16 vCPUs (AMD EPYC), summing to 23 min.", "r²SCAN single point with band energies, 4 runs (spin-polarised): from 14 s (26 atoms, 36 k-points, bands at 1 k-point) to 5.4 min (130 atoms, 6 k-points, bands at 17 k-points, cell with vacuum) on 16 vCPUs (AMD EPYC), summing to 10 min.", "HSE06 single point with band energies (26 atoms, 36 k-points, bands at 2 k-points, spin-polarised): 62 s on 16 vCPUs (AMD EPYC).", "HSE06 single point, 3 runs (4 k-points, spin-polarised, cell with vacuum): from 95 s (52 atoms) to 2.6 min (78 atoms) on 16 vCPUs (AMD EPYC), summing to 6.3 min.", "Together these used 18 vCPU-hours.", "These runs were for 4 cuts of its faces together."]}}